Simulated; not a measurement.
{"material": "amorphous Ho₀.₆Sc₀.₄O₁.₅ on 4H-SiC", "family": "amorphous insulators on GaN and silicon carbide", "design": {"channel": "4H-SiC", "host": "Ho", "guest": "Sc", "share": 0.4, "nitrogen": 0}, "what": "band alignment of amorphous Ho₀.₆Sc₀.₄O₁.₅ on 4H-SiC(0001)", "method": "The line-up is the mean of 10 stacks in r²SCAN, and the insulator's edges are the median of 6 vibrating cells in dielectric-dependent PBE0. All were quenched with the learned potential PET-MAD. The channel's edges are HSE06's, with spin–orbit coupling. The code is our DFT code, but for the channel's lattice and spin–orbit shift and the permittivity, which are VASP's. The interfaces are abrupt, with no interlayer. A stack has a gap if r²SCAN gives it over 0.3 eV at its one k-point. The others are averaged in, and the barriers are unsound if they are the majority. The optical permittivity is from r²SCAN in VASP.", "check_against_measurements": {"summary": "Barriers for holes were compared with 18 photoemission values from three groups, mostly of simple oxides on GaN. A change of insulator within one group's values was 0.63 eV off, against 1.03 eV for predicting no change, but among the metal oxides alone it was hardly better than predicting no change. Barriers for electrons failed the same check (1.6 eV off, no better than no change), and oxynitrides, the interface's own dipole and the other properties are unchecked.", "properties": {"barrier for holes": {"bar": "missed, with an error in a change of 0.63 eV, where 0.5 was allowed and predicting no change gives 1.03", "least_change_taken_as_resolved": "0.65 eV"}}, "failed": {"barrier for electrons": "an error in a change of 1.63 eV, against a bar of 0.50 and 1.60 for predicting no change"}}, "known_limit": "Against 12 measured cases on GaN and SiC, ten of this method's conduction edges were within about 0.8 eV, as often high as low. MgO's was about 3 eV too low, and that of an oxide of Al and Ti 1.5 eV too high. So a change in the barrier for electrons between insulators was no better than predicting none. Where our DFT code holds a lanthanide's 4f shell in the core, it uses pslibrary's PAW files with an added f projector. That projector was set by agreement with VASP, so a repeat in VASP isn't wholly independent.", "caveats": ["The learned potential treated Ho as Y. DFT has Ho with its 4f shell in the core, so the edges leave out any 4f levels.", "By our own rule, a cell is partly crystallised if its cations' strongest Bragg peak is over half a perfect crystal's. Glassy ones have 0.15 to 0.4 of it, and some lie between.", "The hybrid's gaps of these glasses can miss those of real films by about 2 eV either way. Silica's is 9.9 eV against a measured 8.9 (Afanas'ev and Stesmans, 2000), and MgO's barriers on GaN are 2.3 eV for holes and 0.1 for electrons, against a measured 1.2 and 2.8 (Supardan and colleagues, 2019)."], "percent_of_stacks_with_a_gap": 100.0, "channel_gap_ev": 3.137, "values": {"electron_barrier_ev": 0.206, "hole_barrier_ev": 2.496, "insulator_gap_ev": 5.839, "density_g_cm3": 6.745, "optical_permittivity": 3.935}, "standard_errors_of_sampling": {"electron_barrier_ev": 0.126, "hole_barrier_ev": 0.107, "insulator_gap_ev": 0.092, "density_g_cm3": 0.05, "optical_permittivity": 0.028}, "partly_crystallised_but_counted_with_the_rest": {"stacks": "2 of 10", "cells_of_the_glass": "0 of 6"}, "definitions": "The barrier for holes is the channel's valence edge less the insulator's, and that for electrons is the insulator's conduction edge less the channel's. By our own rule, the glass's valence edge passes over one filled level for every 20 anions, which in oxides usually puts it 0.2 to 0.7 eV under the highest, and with nitrogen can put it further. Its conduction edge passes over up to as many empty levels that are spread over fewer than ten atoms.", "run_times": ["r²SCAN and HSE06 on the channel's crystal in our DFT code (8 atoms): 8 s on 16 vCPUs (Intel Xeon).", "melt, quench and vibrations of the glass with PET-MAD, 6 runs (100 atoms): 1,710 to 2,036 s each on 4 vCPUs (AMD EPYC).", "r²SCAN relaxation of the glass in our DFT code, 6 runs (100 atoms): 147 to 915 s each on 16 vCPUs (AMD EPYC, Intel Xeon).", "levels of the glass in our DFT code, once with HSE06 and twice with dielectric-dependent PBE0, 6 runs (100 atoms): 235 to 449 s each on 16 vCPUs (AMD EPYC, Intel Xeon).", "melt and quench of the insulator on the channel with PET-MAD, 10 runs (275 atoms): 634 to 1,998 s each on 16 vCPUs (AMD EPYC, Intel Xeon).", "r²SCAN relaxation of the stack in our DFT code, 10 runs (371 atoms): 213 to 858 s each on 16 vCPUs (AMD EPYC, Intel Xeon)."]}